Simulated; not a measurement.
{"formula": "LuAu3Al7", "space_group": "R-3c", "property": "core-level shift in X-ray photoemission", "of": {"line": "Lu 4d", "reference": "lutetium, in space group 194"}, "method": {"name": "r²SCAN without spin–orbit coupling, with a core electron lifted to the Fermi level on one atom in a supercell of 88 atoms, and the valence electrons relaxed (ΔSCF). Our own script subtracts the reference crystal's result", "program": "VASP 6.6.1", "known_error": "We have set no line of Lu against a measurement, and it may miss by more than other elements' did. In our tests on 43 lines of metals it missed the measured shifts by 0.3 eV on average, and Pd's and Pt's in intermetallics were about 0.6 too high."}, "notes": ["A positive shift is a higher binding energy than the reference's. The initial-state part is from the level's depth in the ground state, and the screening part is positive where the hole is screened less well than in the reference. Satellites, vibrations and surfaces are left out.", "The level's depth is from the crystal's own cell, and the screening part from two runs of the supercell with the same settings, with the hole and without. There the hole's atom is a species of its own, and the others may have softer PAW files.", "The reference was calculated at its structure as relaxed in r²SCAN."], "structure": {"cell": {"a": 8.016, "c": 20.891}, "sites": [["Lu", "6b", 0, 0, 0], ["Au", "18e", 0.3263, 0, 0.25], ["Al", "6a", 0, 0, 0.25], ["Al", "36f", 0.01, 0.2054, 0.1372]], "relaxed_in": "r²SCAN", "starting_structure": "a measured one from the Crystallography Open Database"}, "values": {"binding_energy_shift_eV": 0.79, "initial_state_part_eV": 0.43, "screening_part_eV": 0.36, "counted_from": "the Fermi level", "reference_counted_from": "the Fermi level"}, "ground_state": {"method": "r²SCAN", "program": "our DFT code", "energy_above_hull_meV_per_atom": 6, "magnetic_order": "none"}, "notes_on_the_results": {"notes": ["Only the shift is given, since we have no measured line of the reference to set a scale."]}, "run_times": {"this_property": ["VASP, r²SCAN ground state with its core levels, 2 runs: 84 s (2 atoms, 4,332 k-points) and 6.7 min (22 atoms, 6×6×6 k-mesh) on 16 vCPUs.", "VASP, r²SCAN ΔSCF core-level binding energy from a ground state and a core-hole run, 2 runs (3×3×3 k-mesh): 16 min (88 atoms) and 24 min (36 atoms) on 16 vCPUs.", "Together these used 13 vCPU-hours.", "Its runs, timed or not, include those on its reference."]}}